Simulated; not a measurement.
{"formula": "In2SnS4", "space_group": "Cmcm", "property": "relaxed structure and formation energy", "method": {"name": "r²SCAN", "program": "dft", "known_error": "On compounds other than oxides and halides in our tests, it missed measured formation enthalpies by 0.06 eV per atom and volumes by 1.6% on average. Its competing phases and elements may have used any of our builds. Put on one zero, their energies agreed within 0.13 meV per atom in nine of ten, but about one magnetic run in fifty ended in another state."}, "notes": ["A learned potential took the relaxation's first steps, and DFT finished it. No distortion of lower symmetry was looked for, except any that an order of spins or orbitals brings, so the crystal may be unstable against one.", "The values with spin–orbit coupling rest on a further run, with no atom moved. All the others leave it out.", "The hull is built from a list of measured and predicted phases of these elements, in the same method. Most of those were relaxed by a learned potential and then loosely by DFT, which in a few left the potential's cell as it was.", "A label such as S1 counts that element's sites, in the structure's order."], "caution": "Some of these results are doubtful; see the notes after them.", "values": {"formation_energy_eV_per_atom": -0.637, "energy_above_hull_meV_per_atom": 50, "cohesive_energy_eV_per_atom": 3.48, "band_gap_eV": 0.33, "gap_is_direct": false, "least_direct_gap_eV": 1.08, "density_g_per_cm3": 5.08, "volume_Å3_per_atom": 22.26, "magnetic_order": "none", "formation_energy_with_spin_orbit_eV_per_atom": -0.633, "band_gap_with_spin_orbit_eV": 0.33, "least_direct_gap_with_spin_orbit_eV": 1.08, "dimensions_of_bonding": 3, "is_polar": false, "nearest_neighbours_Å": {"In–S": 2.55, "Sn–S": 2.7}, "neighbours": {"In": "6 S at 2.55 to 2.76 Å [InS₆ octahedron, angles 87 to 96°]", "Sn": "6 S (2 at 2.70 and 4 at 3.08 Å, the nearest two 92° apart) [2 more S at 3.40 Å]", "S1": "4 In at 2.76 Å", "S2": "2 In at 2.60 Å and 2 Sn at 2.70 Å", "S3": "3 In (1 at 2.55 and 2 at 2.62 Å) and 2 Sn at 3.08 Å"}, "shortest_distances_of_other_pairs_Å": {"In–In": 3.74, "Sn–Sn": 3.89}, "lowest_mixture_of_other_formulas": [{"formula": "In2S3", "space_group": "I4_1/amd", "share_of_atoms": 0.714, "formation_energy_eV_per_atom": -0.767, "structure_is_from": "the Materials Project"}, {"formula": "SnS", "space_group": "Pnma", "share_of_atoms": 0.286, "formation_energy_eV_per_atom": -0.488, "structure_is_from": "the Materials Project"}], "energy_above_that_mixture_meV_per_atom": 50}, "measured": ["Measured on In11Sn5.5S22 (alloy): density 4.98 g/cm³ (single crystal, experimental density).", "Measured on In11Sn5.5S22 (alloy): density 4.99 g/cm³ (single crystal, monoclinic, a = 1563.6 pm cell, X-ray)."], "structure": {"cell": {"a": 3.887, "b": 12.636, "c": 12.692}, "sites": [["In", "8f", 0, 0.3586, 0.0647], ["Sn", "4c", 0, 0.0958, 0.25], ["S", "4a", 0, 0, 0], ["S", "4c", 0, 0.447, 0.25], ["S", "8f", 0, 0.2706, 0.6166]], "relaxed_in": "r²SCAN", "before_relaxation": {"source": "a calculated one from the Alexandria database", "space_group": "Cmcm", "cell": {"a": 3.919, "b": 12.767, "c": 12.699}, "sites": [["In", "8f", 0, 0.3587, 0.0645], ["Sn", "4c", 0, 0.0964, 0.25], ["S", "4a", 0, 0, 0], ["S", "4c", 0, 0.448, 0.25], ["S", "8f", 0, 0.2708, 0.6176]]}}, "notes_on_the_results": {"notes": ["With a gap as narrow as this crystal's, r²SCAN can put the wrong valley lowest, as it does in Ge.", "Through its 6 S, In shares edges with 5 In and 1 Sn, and corners with 3 In (In–S–In 129 to 180°) and 6 Sn. Through its 6 S, Sn shares faces with 2 Sn, edges with 2 In, and corners with 12 In.", "The formation energy is relative to tetragonal In, grey Sn and orthorhombic S₈.", "Another structure of this formula, one built by analogy with a form of PbIn₂S₄, in space group Pnma, lies 28 meV per atom below the crystal. That structure has a formation energy of −0.666 eV per atom and 23.2 Å³ per atom, and is listed with 28 atoms in its primitive cell. On its own mesh of k-points, that structure's gap is 1.1 eV in r²SCAN.", "No moments survive from a start with parallel spins.", "The band gap is indirect, from a point near k = (0.23, 0, 0.03) to a point near k = (0.5, 0, 0). The least direct gap lies at Γ. Here k is in the reciprocal axes of the conventional cell.", "In r²SCAN, a gap as narrow as this crystal's is often half the real one, or less."]}, "run_times": {"relaxation_and_ground_state": ["The learned potential PET-MAD, first guess at the structure, which DFT may not use (14 atoms): 11 s on 4 vCPUs (AMD EPYC).", "r²SCAN single point, 3 runs (14 atoms): from 10 s (48 k-points) to 17 s (40 k-points, spin-polarised) on 4 vCPUs (AMD EPYC), summing to 42 s.", "r²SCAN relaxation (14 atoms, 80 k-points, 5 steps): 9 s on 16 vCPUs (AMD EPYC).", "r²SCAN single point with band energies, 2 runs (14 atoms, 80 k-points): 8 s (bands at 36 k-points) and 13 s (bands at 120 k-points) on 16 vCPUs (AMD EPYC).", "r²SCAN single point with band energies (14 atoms, 80 k-points, bands at 22 k-points): 16 s on 4 vCPUs (AMD EPYC).", "r²SCAN+SOC single point with band energies (14 atoms, 48 k-points, bands at 12 k-points): 15 s on 16 vCPUs (AMD EPYC).", "Together these used 17 vCPU-minutes."]}}